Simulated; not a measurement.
{"formula": "W7MoSe16", "space_group": "P-6m2", "property": "second-order optical susceptibility", "method": {"name": "r²SCAN perturbation theory to third order, for the electrons at low frequency with the ions held, on the structure from r²SCAN+rVV10", "program": "The DFT code, with our own scripts for the figures over directions", "known_error": "In our tests on CdTe, ZnGeP₂, GaAs and ZnO, whose gaps in r²SCAN are under 1.5 eV, the largest entries were 1.2, 1.2, 1.35 and 3.2 times those measured with infrared light (ZnO's by Zu et al., arXiv:2304.14532), and a smaller entry was far rougher."}, "notes": ["The response has local fields but no excitons, and keeps r²SCAN's own gap, which is about 1.2 eV on its k-mesh, though a mesh can miss the band edges.", "d is half of χ⁽²⁾, in Voigt's notation with x along a and z along c. Symmetry, and Kleinman's at low frequency, gives the entries that aren't listed, and all change sign in the inverted crystal.", "A powder's d is Kurtz and Perry's root mean square over orientations, which ignores phase matching. The largest d is a size, without its sign.", "Miller's ratio is the powder's d over the cube of the mean linear susceptibility.", "A direction in square brackets is a lattice vector's.", "The values leave out spin–orbit coupling."], "caution": "The crystal's structure or ground state is in some doubt; see the notes after the results.", "structure": {"cell": {"a": 6.602, "c": 13.143}, "sites": [["W", "1a", 0, 0, 0], ["W", "3j", 0.5, 0.5, 0], ["W", "3k", 0.8327, 0.1673, 0.5], ["Mo", "1d", "1/3", "2/3", 0.5], ["Se", "2g", 0, 0, 0.3737], ["Se", "2h", "1/3", "2/3", 0.1267], ["Se", "6n", 0.5001, 0.4999, 0.3734], ["Se", "6n", 0.8333, 0.1667, 0.1267]], "relaxed_in": "r²SCAN+rVV10", "starting_structure": "an ordered model of a disordered alloy, made by putting other elements into a structure from the Materials Project or the Crystallography Open Database and relaxing it with the learned potential PET-OMat"}, "values": {"powder_d_pm_per_V": 1.63, "largest_d_with_pump_and_harmonic_polarised_alike_pm_per_V": 2.37, "light_polarised_for_that_d": "along [1 −1 0]", "d_pm_per_V": {"d22": 2.37}, "refractive_indices_for_light_polarised": {"across c": 3.822, "along c": 2.524}, "miller_ratio_pm_per_V": 0.001}, "ground_state": {"method": "r²SCAN+rVV10", "program": "dft", "energy_above_hull_meV_per_atom": 0, "magnetic_order": "none"}, "notes_on_the_results": {"notes": ["The remaining notes are on the crystal's structure and ground state.", "At its size, the gap in r²SCAN+rVV10 is typically 20 to 40% too narrow, by our tests, and can be under half the real one."]}, "run_times": {"this_property": ["r²SCAN DFPT Raman tensors and χ⁽²⁾ with their ground state (24 atoms, 32 k-points, 196-point k-mesh for the density and further k-points of its own for the field's response): 17 min on 16 vCPUs (AMD EPYC)."]}}